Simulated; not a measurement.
{"material": "AgSbO₃/SrZr₀.₅Ge₀.₅O₃ on SrTiO₃(001)", "family": "junctions of perovskite oxides", "design": {"substrate": "SrTiO3", "face": "001", "first": "AgSbO3", "second": "SrZr0.5Ge0.5O3"}, "junction": "AgSbO₃/SrZr₀.₅Ge₀.₅O₃ on SrTiO₃(001)", "structure": "perovskite", "substrate": "SrTiO₃", "face": "(001)", "method": {"program": "dft", "version": "0.2.0 for most permittivities and relaxations of superlattices", "settings": "PAW at 520 eV. Each layer is relaxed in r²SCAN as a strained bulk crystal. Its band edges are those of a dielectric-dependent hybrid, which is PBE0 with its share of exact exchange set once to the inverse of the layer's electronic permittivity in r²SCAN. r²SCAN adds the shifts from a finer k-mesh and from spin–orbit coupling. The potentials at the atoms of an r²SCAN superlattice line up the two layers, whose middles are held while the interfaces relax, and the barriers are the mean of its two interfaces'."}, "check_against_measurements": {"summary": "The barrier for holes was compared with five measured junctions (Schafranek et al., 2011; Treske et al., 2015; Baniecki et al., 2017; Kim et al., 2019; Hoffmann et al., 2026), which are too few for a verdict. Two of the five are photoemission values that their authors think 0.3 and 0.4 eV too small, and two more junctions were left out since laboratories disagree. Its mean error was 0.58 eV in a value, more than the measured values' mean size of 0.34 eV, and 0.43 eV in a change between two junctions, which beats predicting no change (0.73 eV) only through one of the five. Two barriers calculated as 1.1 eV were measured as 0.16 and 0.30 eV, and one calculated as −0.54 eV as 0.15 eV. HSE06, which hadn't been chosen beforehand, did better on the same five, with 0.37 eV in a value and 0.16 eV in a change. The barrier for electrons did worse than predicting no change, with a mean error of 1.2 eV on six junctions, whose values were derived from valence offsets and gaps, or from tunnelling fits that their authors call underestimates (Kim et al., 2017 and 2019; Cho et al., 2021). Alloys and the gaps are unchecked.", "properties": {"barrier for holes": {"bar": "missed, with too few cases, an error in a change of 0.43 eV, against a bar of 0.35 and 0.73 for predicting no change, and an error in a value of 0.58 eV, against a bar of 0.17", "least_change_taken_as_resolved": "0.75 eV"}}, "failed": {"barrier for electrons": "an error in a change of 0.83 eV, against a bar of 0.13 and 0.27 for predicting no change"}}, "warnings": "An alloy is one small ordered cell, the interfaces are undoped, and the atoms don't vibrate. Whether a layer could be grown, or would relax its strain, separate or take another structure, is untested. Each bulk layer keeps a centre of inversion, so a ferroelectric is calculated unpolarised. The superlattice's free planes can polarise. In five junctions with a titanate, barring their moves in the plane changed the r²SCAN line-up by up to 0.05 eV. Relaxed in the DFT code's r²SCAN, eleven alloys' lattice constants lay from 0.1% below to 0.8% above the interpolated ones, so an alloy's strains can be out by that much. Two B cations in equal amounts are in rock-salt order, whose gap may be far from a random alloy's. The layers share an AO plane at one interface and a BO₂ plane at the other, and the barriers are the mean of the two. Those planes leave no charge even where the cations' valences differ, so any electron gas is left out.", "definitions": "The barrier for electrons is the second layer's conduction edge less the first's, and that for holes is the first's valence edge less the second's. Of the four methods, the last is the result, and the only one that the check against measurements speaks of. The substrate only sets the lattice in the plane. Strain is positive under tension, against a lattice that in an alloy is interpolated linearly between calculated ones.", "barriers_from_the_first_layer_into_the_second_eV": {"r²SCAN": {"electrons": 4.13, "holes": 0.657}, "HSE06": {"electrons": 4.533, "holes": 0.491}, "dielectric-dependent hybrid": {"electrons": 4.703, "holes": 1.022}, "that hybrid with spin–orbit coupling": {"electrons": 4.674, "holes": 1.08}}, "calculated_alignment": "straddling (type I)", "layers": [{"material": "AgSbO₃", "is_an_ordered_model_of_an_alloy": false, "strains_along_the_cell_vectors_in_the_plane_percent": [0.05, 0.05], "principal_strains_in_the_plane_percent": [0.05, 0.05], "strain_along_the_growth_percent": -0.03, "mean_bonds_A": {"Sb–O": 1.999}, "mean_B_O_B_angles_degrees": {"in the plane": 155.3, "across the plane": 155.1}, "electronic_permittivity_r2scan": 6.03, "share_of_exact_exchange": 0.166, "orbitals_of_the_edges_r2scan": {"valence": {"O 2s": 0.007, "O 2p": 0.339, "Sb 5p": 0.006, "Ag 4d": 0.645}, "conduction": {"O 2s": 0.174, "O 2p": 0.365, "Sb 5s": 0.211, "Ag 5s": 0.159, "Ag 4d": 0.089}}, "gap_eV": {"r²SCAN": 0.189, "HSE06": 1.047, "dielectric-dependent hybrid": 1.056, "that hybrid with spin–orbit coupling": 0.999}, "structure_before_relaxing_A": {"symbols": ["O", "O", "O", "O", "O", "O", "O", "O", "O", "O", "O", "O", "Sb", "Sb", "Sb", "Sb", "Ag", "Ag", "Ag", "Ag"], "cell": [[5.524, 0.0, 0.0], [0.0, 5.524, 0.0], [0.0, 0.0, 7.805455]], "positions": [[1.2429, 1.5191, -0.195133], [4.0049, 1.2429, 0.195133], [1.5191, 4.2811, -0.195133], [4.2811, 4.0049, 0.195133], [0.276204, 0.0, 1.951364], [2.485796, 2.762, 1.951364], [1.5191, 1.2429, 4.097861], [4.2811, 1.5191, 3.707595], [1.2429, 4.0049, 4.097861], [4.0049, 4.2811, 3.707595], [-0.276204, 0.0, 5.854092], [3.038204, 2.762, 5.854092], [0.0, 0.0, 0.0], [2.762, 2.762, 0.0], [0.0, 0.0, 3.902728], [2.762, 2.762, 3.902728], [2.762, 0.0, 1.951364], [0.0, 2.762, 1.951364], [2.762, 0.0, 5.854092], [0.0, 2.762, 5.854092]]}, "structure_after_relaxing_A": {"symbols": ["O", "O", "O", "O", "O", "O", "O", "O", "O", "O", "O", "O", "Sb", "Sb", "Sb", "Sb", "Ag", "Ag", "Ag", "Ag"], "cell": [[5.524, 0.0, 0.0], [0.0, 5.524, 0.0], [0.0, 0.032495, 7.805707]], "positions": [[1.16808, 1.625735, 7.500902], [3.93008, 1.16876, 0.304805], [1.59392, 4.387735, 7.500902], [4.35592, 3.93076, 0.304805], [0.431335, 0.008124, 1.951427], [2.330665, 2.770124, 1.951427], [1.59392, 1.185007, 4.207658], [4.35592, 1.609488, 3.598049], [1.16808, 3.947007, 4.207658], [3.93008, 4.371488, 3.598049], [5.092665, 0.024371, 5.85428], [3.193335, 2.786371, 5.85428], [0.0, 0.0, -0.0], [2.762, 2.762, 0.0], [0.0, 0.016247, 3.902853], [2.762, 2.778247, 3.902853], [2.759976, 0.008124, 1.951427], [0.002024, 2.770124, 1.951427], [2.764024, 0.024371, 5.85428], [-0.002024, 2.786371, 5.85428]]}}, {"material": "SrZr₀.₅Ge₀.₅O₃", "is_an_ordered_model_of_an_alloy": true, "strains_along_the_cell_vectors_in_the_plane_percent": [-1.27, -1.27], "principal_strains_in_the_plane_percent": [-1.27, -1.27], "strain_along_the_growth_percent": 1.36, "mean_bonds_A": {"Zr–O": 2.069, "Ge–O": 1.893}, "mean_B_O_B_angles_degrees": {"in the plane": 165.7, "across the plane": 180.0}, "electronic_permittivity_r2scan": 4.1, "share_of_exact_exchange": 0.244, "orbitals_of_the_edges_r2scan": {"valence": {"O 2p": 0.996}, "conduction": {"O 2s": 0.141, "O 2p": 0.115, "Zr 5s": 0.014, "Zr 4d": 0.457, "Ge 4s": 0.271}}, "gap_eV": {"r²SCAN": 4.976, "HSE06": 6.072, "dielectric-dependent hybrid": 6.781, "that hybrid with spin–orbit coupling": 6.753}, "structure_before_relaxing_A": {"symbols": ["O", "O", "O", "O", "O", "O", "O", "O", "O", "O", "O", "O", "Zr", "Ge", "Ge", "Zr", "Sr", "Sr", "Sr", "Sr"], "cell": [[5.524, 0.0, 0.0], [0.0, 5.524, 0.0], [0.0, 0.0, 7.973868]], "positions": [[1.2429, 1.5191, -0.199335], [4.0049, 1.2429, 0.199335], [1.5191, 4.2811, -0.199335], [4.2811, 4.0049, 0.199335], [0.276217, 0.0, 1.993467], [2.485783, 2.762, 1.993467], [1.5191, 1.2429, 4.186269], [4.2811, 1.5191, 3.787599], [1.2429, 4.0049, 4.186269], [4.0049, 4.2811, 3.787599], [-0.276217, 0.0, 5.980401], [3.038217, 2.762, 5.980401], [0.0, 0.0, 0.0], [2.762, 2.762, 0.0], [0.0, 0.0, 3.986934], [2.762, 2.762, 3.986934], [2.762, 0.0, 1.993467], [0.0, 2.762, 1.993467], [2.762, 0.0, 5.980401], [0.0, 2.762, 5.980401]]}, "structure_after_relaxing_A": {"symbols": ["O", "O", "O", "O", "O", "O", "O", "O", "O", "O", "O", "O", "Zr", "Ge", "Ge", "Zr", "Sr", "Sr", "Sr", "Sr"], "cell": [[5.524, 0.0, 0.0], [0.0, 5.524, 0.0], [-4.1e-05, 0.000388, 8.020388]], "positions": [[1.272262, 1.619591, 8.020194], [3.904792, 1.272291, 9e-05], [1.619167, 4.252097, 8.020297], [4.251696, 3.904797, 0.000194], [0.000249, 0.000268, 2.087147], [2.76173, 2.761926, 1.923047], [1.489676, 1.142991, 4.010388], [4.381188, 1.489903, 4.010104], [1.142771, 4.034484, 4.010284], [4.034283, 4.381397, 4.01], [5.523709, 0.00012, 5.933241], [2.762229, 2.762462, 6.097341], [0.0, 0.0, 0.0], [2.762, 2.762, -0.0], [-2.1e-05, 0.000194, 4.010194], [2.761979, 2.762194, 4.010194], [2.76191, 0.000265, 2.00517], [7e-05, 2.761929, 2.005024], [2.762049, 0.000123, 6.015218], [-0.000111, 2.762459, 6.015364]]}}], "superlattice": {"thicknesses_A": {"AgSbO₃": 21.5, "SrZr₀.₅Ge₀.₅O₃": 26.1}, "atoms_held": [1, 3, 6, 8, 11, 14, 17, 20, 23, 26, 29, 31, 34, 36, 39, 42, 45, 48, 51, 53, 56, 59, 63, 66, 70, 73, 76, 79, 82, 85, 89, 92, 95, 98, 102, 105, 108, 111, 115, 118], "structure_before_relaxing_A": {"symbols": ["O", "O", "O", "O", "O", "O", "O", "O", "O", "O", "O", "O", "O", "O", "O", "O", "O", "O", "O", "O", "O", "O", "O", "O", "O", "O", "O", "O", "O", "O", "O", "O", "O", "Sb", "Sb", "Sb", "Sb", "Sb", "Sb", "Sb", "Sb", "Sb", "Sb", "Sb", "Ag", "Ag", "Ag", "Ag", "Ag", "Ag", "Ag", "Ag", "Ag", "Ag", "Ag", "O", "O", "O", "O", "O", "O", "O", "O", "O", "O", "O", "O", "O", "O", "O", "O", "O", "O", "O", "O", "O", "O", "O", "O", "O", "O", "O", "O", "O", "O", "O", "O", "O", "O", "O", "O", "O", "O", "O", "Zr", "Zr", "Zr", "Ge", "Ge", "Ge", "Ge", "Ge", "Ge", "Ge", "Zr", "Zr", "Zr", "Sr", "Sr", "Sr", "Sr", "Sr", "Sr", "Sr", "Sr", "Sr", "Sr", "Sr", "Sr", "Sr"], "cell": [[5.524, 0.0, 0.0], [0.0, 5.524, 0.0], [-0.000133, 0.090622, 47.531955]], "positions": [[1.167947, 1.683862, 47.22715], [1.16808, 1.625735, 7.500902], [1.16808, 1.65823, 15.306609], [3.93008, 1.201255, 8.110512], [3.93008, 1.23375, 15.916219], [1.593787, 4.445862, 47.22715], [1.59392, 4.387735, 7.500902], [1.59392, 4.42023, 15.306609], [4.35592, 3.963255, 8.110512], [4.35592, 3.99575, 15.916219], [0.431335, 0.008124, 1.951427], [0.431335, 0.040619, 9.757134], [0.431335, 0.073114, 17.562841], [2.330665, 2.770124, 1.951427], [2.330665, 2.802619, 9.757134], [2.330665, 2.835114, 17.562841], [1.59392, 1.185007, 4.207658], [1.59392, 1.217502, 12.013365], [1.59392, 1.249997, 19.819072], [4.35592, 1.609488, 3.598049], [4.35592, 1.641983, 11.403756], [4.35592, 1.674478, 19.209463], [1.16808, 3.947007, 4.207658], [1.16808, 3.979502, 12.013365], [1.16808, 4.011997, 19.819072], [3.93008, 4.371488, 3.598049], [3.93008, 4.403983, 11.403756], [3.93008, 4.436478, 19.209463], [5.092665, 0.024371, 5.85428], [5.092665, 0.056866, 13.659987], [3.193335, 2.786371, 5.85428], [3.193335, 2.818866, 13.659987], [3.193335, 2.851361, 21.465694], [0.0, 0.0, 0.0], [0.0, 0.032495, 7.805707], [0.0, 0.06499, 15.611414], [2.762, 2.794495, 7.805707], [2.762, 2.82699, 15.611414], [0.0, 0.016247, 3.902853], [0.0, 0.048742, 11.70856], [0.0, 0.081237, 19.514267], [2.762, 2.778247, 3.902853], [2.762, 2.810742, 11.70856], [2.762, 2.843237, 19.514267], [2.759976, 0.008124, 1.951427], [2.759976, 0.040619, 9.757134], [2.759976, 0.073114, 17.562841], [0.002024, 2.770124, 1.951427], [0.002024, 2.802619, 9.757134], [0.002024, 2.835114, 17.562841], [2.764024, 0.024371, 5.85428], [2.764024, 0.056866, 13.659987], [5.521976, 2.786371, 5.85428], [5.521976, 2.818866, 13.659987], [5.521976, 2.851361, 21.465694], [1.272293, 1.708661, 23.470597], [1.272252, 1.709049, 31.490985], [1.272211, 1.709437, 39.511373], [3.904782, 1.361749, 23.470881], [3.904741, 1.362137, 31.491269], [3.9047, 1.362525, 39.511657], [3.904792, 1.272291, 9e-05], [1.619198, 4.341167, 23.4707], [1.619157, 4.341555, 31.491088], [1.619116, 4.341943, 39.511476], [4.251686, 3.994255, 23.470985], [4.251645, 3.994643, 31.491373], [4.251604, 3.995031, 39.511761], [4.251696, 3.904797, 0.000194], [0.000239, 0.089726, 25.557938], [0.000198, 0.090114, 33.578326], [0.000157, 0.090502, 41.598714], [2.76172, 2.851384, 25.393838], [2.761679, 2.851772, 33.414226], [2.761638, 2.85216, 41.434614], [1.489666, 1.232449, 27.481179], [1.489625, 1.232837, 35.501567], [1.489584, 1.233225, 43.521955], [4.381178, 1.579361, 27.480895], [4.381137, 1.579749, 35.501283], [4.381096, 1.580137, 43.521671], [1.142761, 4.123942, 27.481075], [1.14272, 4.12433, 35.501463], [1.142679, 4.124718, 43.521851], [4.034273, 4.470855, 27.480791], [4.034232, 4.471243, 35.501179], [4.034191, 4.471631, 43.521567], [5.52374, 0.08919, 21.383644], [5.523699, 0.089578, 29.404032], [5.523658, 0.089966, 37.42442], [5.523617, 0.090354, 45.444808], [2.762219, 2.85192, 29.568132], [2.762178, 2.852308, 37.58852], [2.762137, 2.852696, 45.608908], [-1e-05, 0.089458, 23.470791], [-5.1e-05, 0.089846, 31.491179], [-9.2e-05, 0.090234, 39.511567], [2.76199, 2.851458, 23.470791], [2.761949, 2.851846, 31.491179], [2.761908, 2.852234, 39.511567], [2.762, 2.762, 0.0], [-3.1e-05, 0.089652, 27.480985], [-7.2e-05, 0.09004, 35.501373], [-0.000113, 0.090428, 43.521761], [2.761969, 2.851652, 27.480985], [2.761928, 2.85204, 35.501373], [2.761887, 2.852428, 43.521761], [2.7619, 0.089723, 25.475961], [2.761859, 0.090111, 33.496349], [2.761818, 0.090499, 41.516737], [6e-05, 2.851387, 25.475815], [1.9e-05, 2.851775, 33.496203], [-2.2e-05, 2.852163, 41.516591], [2.76208, 0.089193, 21.465621], [2.762039, 0.089581, 29.486009], [2.761998, 0.089969, 37.506397], [2.761957, 0.090357, 45.526785], [5.523879, 2.851917, 29.486155], [5.523838, 2.852305, 37.506543], [5.523797, 2.852693, 45.526931]]}, "structure_after_relaxing_A": {"symbols": ["O", "O", "O", "O", "O", "O", "O", "O", "O", "O", "O", "O", "O", "O", "O", "O", "O", "O", "O", "O", "O", "O", "O", "O", "O", "O", "O", "O", "O", "O", "O", "O", "O", "Sb", "Sb", "Sb", "Sb", "Sb", "Sb", "Sb", "Sb", "Sb", "Sb", "Sb", "Ag", "Ag", "Ag", "Ag", "Ag", "Ag", "Ag", "Ag", "Ag", "Ag", "Ag", "O", "O", "O", "O", "O", "O", "O", "O", "O", "O", "O", "O", "O", "O", "O", "O", "O", "O", "O", "O", "O", "O", "O", "O", "O", "O", "O", "O", "O", "O", "O", "O", "O", "O", "O", "O", "O", "O", "O", "Zr", "Zr", "Zr", "Ge", "Ge", "Ge", "Ge", "Ge", "Ge", "Ge", "Zr", "Zr", "Zr", "Sr", "Sr", "Sr", "Sr", "Sr", "Sr", "Sr", "Sr", "Sr", "Sr", "Sr", "Sr", "Sr"], "cell": [[5.524, 0.0, 0.0], [0.0, 5.524, 0.0], [-0.000133, 0.090622, 47.531955]], "positions": [[1.311863, 1.544921, 47.253776], [1.16808, 1.625735, 7.500902], [1.160238, 1.671863, 15.341451], [3.93008, 1.201255, 8.110512], [3.927747, 1.233019, 15.925853], [1.476464, 4.263999, 47.251226], [1.59392, 4.387735, 7.500902], [1.597635, 4.42628, 15.288803], [4.35592, 3.963255, 8.110512], [4.368103, 3.990876, 15.891103], [0.420498, -0.045323, 1.960981], [0.431335, 0.040619, 9.757134], [0.417849, 0.002725, 17.544858], [2.375637, 2.729716, 1.886281], [2.330665, 2.802619, 9.757134], [2.363334, 2.92805, 17.566893], [1.608982, 1.166996, 4.174837], [1.59392, 1.217502, 12.013365], [1.653518, 1.225881, 19.695736], [4.381768, 1.619416, 3.568323], [4.35592, 1.641983, 11.403756], [4.388563, 1.711736, 19.181093], [1.156036, 3.924245, 4.177468], [1.16808, 3.979502, 12.013365], [1.201125, 4.045993, 19.890093], [3.913402, 4.386569, 3.570866], [3.93008, 4.403983, 11.403756], [3.881755, 4.519773, 19.367216], [5.095055, 0.021069, 5.851621], [5.092665, 0.056866, 13.659987], [3.184106, 2.78418, 5.836079], [3.193335, 2.818866, 13.659987], [3.097973, 2.800518, 21.468931], [0.009166, -0.026021, 0.04041], [0.0, 0.032495, 7.805707], [0.000321, 0.0649, 15.598183], [2.762, 2.794495, 7.805707], [2.766573, 2.834648, 15.611375], [9.7e-05, 0.008557, 3.902587], [0.0, 0.048742, 11.70856], [0.020384, 0.101241, 19.475317], [2.763233, 2.771887, 3.85259], [2.762, 2.810742, 11.70856], [2.77821, 2.850361, 19.525104], [2.796812, 0.030783, 1.864885], [2.759976, 0.040619, 9.757134], [2.775741, 0.072225, 17.555423], [-0.006138, 2.771704, 1.862086], [0.002024, 2.802619, 9.757134], [0.024219, 2.853762, 17.555595], [2.758535, 0.015675, 5.836796], [2.764024, 0.056866, 13.659987], [5.517888, 2.776344, 5.83757], [5.521976, 2.818866, 13.659987], [5.529125, 2.845311, 21.641707], [1.442466, 1.56094, 23.408509], [1.272252, 1.709049, 31.490985], [1.260975, 1.715887, 39.508836], [4.017402, 1.479023, 23.672546], [3.904741, 1.362137, 31.491269], [3.89833, 1.36289, 39.551707], [3.981585, 1.232716, 0.097228], [1.509429, 4.213704, 23.381289], [1.619157, 4.341555, 31.491088], [1.619879, 4.347184, 39.509823], [4.093243, 4.151458, 23.61443], [4.251645, 3.994643, 31.491373], [4.245133, 3.99479, 39.553668], [4.248472, 3.950443, 0.102076], [0.112035, 0.070507, 25.562391], [0.000198, 0.090114, 33.578326], [0.067008, 0.083273, 41.6202], [2.626475, 2.878383, 25.425051], [2.761679, 2.851772, 33.414226], [2.699937, 2.847174, 41.474117], [1.482703, 1.237479, 27.541788], [1.489625, 1.232837, 35.501567], [1.431406, 1.264159, 43.641174], [4.36907, 1.56387, 27.424849], [4.381137, 1.579749, 35.501283], [4.337426, 1.532312, 43.494551], [1.149631, 4.130917, 27.552547], [1.14272, 4.12433, 35.501463], [1.165894, 4.162515, 43.635735], [4.050797, 4.455474, 27.44634], [4.034232, 4.471243, 35.501179], [4.063722, 4.433804, 43.488859], [5.298809, 0.217024, 21.400914], [5.477221, 0.101842, 29.41102], [5.523658, 0.089966, 37.42442], [5.332668, 0.070476, 45.563159], [2.788464, 2.850133, 29.576946], [2.762178, 2.852308, 37.58852], [2.911307, 2.832347, 45.664442], [-0.00242, 0.096732, 23.485024], [-5.1e-05, 0.089846, 31.491179], [0.001723, 0.091103, 39.519955], [2.772079, 2.846829, 23.526556], [2.761949, 2.851846, 31.491179], [2.751165, 2.853183, 39.527762], [2.72707, 2.745524, 0.045628], [0.007936, 0.086258, 27.486931], [-7.2e-05, 0.09004, 35.501373], [-0.012946, 0.084817, 43.538093], [2.751577, 2.850214, 27.492442], [2.761928, 2.85204, 35.501373], [2.75757, 2.848478, 43.57426], [2.762869, 0.09034, 25.493702], [2.761859, 0.090111, 33.496349], [2.755883, 0.092868, 41.548106], [-0.002978, 2.861184, 25.456551], [1.9e-05, 2.851775, 33.496203], [-0.008558, 2.856267, 41.549885], [2.767292, 0.045163, 21.618299], [2.766555, 0.079967, 29.488049], [2.761998, 0.089969, 37.506397], [2.763138, 0.095991, 45.58853], [5.516492, 2.840341, 29.48341], [5.523838, 2.852305, 37.506543], [5.500183, 2.848543, 45.590306]]}}, "run_times": ["r²SCAN relaxation of a strained layer in the DFT code, 4 runs (20 atoms): 33 to 195 s each on 16 vCPUs (AMD EPYC, Intel Xeon).", "r²SCAN bands and permittivity of a strained layer in the DFT code, 2 runs (20 atoms): 142 to 390 s each on 16 vCPUs (AMD EPYC, Intel Xeon).", "r²SCAN, HSE06, dielectric-dependent hybrid and spin–orbit levels of a strained layer in the DFT code, 2 runs (20 atoms): 164 to 229 s each on 16 vCPUs (Intel Xeon).", "r²SCAN relaxation of the superlattice (120 atoms): 275 s on 16 vCPUs (Intel Xeon)."]}